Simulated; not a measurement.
{"formula": "Ni2GaSe3", "space_group": "Cc", "property": "orbital make-up of the electronic states", "method": {"name": "r²SCAN, with Löwdin's projections of the states", "program": "our DFT code", "known_error": "In our tests on 61 crystals, our DFT code and VASP agreed within 0.05 eV on a centre and 1 point on a share nine times in ten, but another choice of orbitals often changes a share by 10 to 60% of itself, and typically moves a centre by 0.1 eV, or by 0.3 for an early metal's d and 0.7 for a metal's p."}, "notes": ["Our DFT code projects the states on free atoms' orbitals, made orthogonal by Löwdin's method, and our own script averages over energy, so counts and shares are approximate.", "A shell's centre is the mean energy of the middle 80% of its filled states, over all its element's atoms, and its marks are the means around their 10% and 90% points. Its count includes its share of the bonds, so a formally empty shell has one too.", "Energies are from the Fermi level, and states are counted down to −12 eV, or −17 for Ga 4s, Ga 4p and Se 4p. A shell may have gaps between its marks, so its centre is a mean and needn't be a level. Weight in a distant band can pull a mark far out, and the centre too.", "Densities of states are of both spins, and are converged to about 5%, except beside narrow peaks and in dips. Those at the Fermi level are averaged over about 0.1 eV, so beside a steep edge they take in its tail.", "The rest of the states lies in shells that aren't named, such as most elements' outer s, or in no orbital, as between the atoms. Most metals' empty p shells aren't projected on, so their neighbours' counts and shares take in part of that weight.", "These states are calculated without spin–orbit coupling, which would split Se 4p.", "The remaining notes are on the crystal's structure and ground state.", "r²SCAN can give a metal moments that are too large, or that the real one lacks, and can choose the wrong order."], "caution": "The crystal's structure or ground state is in some doubt; see the notes after the results.", "structure": {"cell": {"a": 6.793, "b": 11.658, "c": 6.746, "beta": 110.59}, "sites": [["Ni", "4a", 0.0227, 0.084, 0.039], ["Ni", "4a", 0, 0.2399, 0.5], ["Ga", "4a", 0.0285, 0.4141, 0.0211], ["Se", "4a", 0.3953, 0.0892, 0.1315], ["Se", "4a", 0.3744, 0.2507, 0.6271], ["Se", "4a", 0.4069, 0.418, 0.165]], "relaxed_in": "r²SCAN", "starting_structure": "a calculated one from the Open Quantum Materials Database"}, "values": {"filled_shells": {"Ni 3d": {"electrons_per_atom": 8.7, "centre_eV": -2.27, "lower_mark_eV": -4.3, "upper_mark_eV": -0.8}, "Ga 4s": {"electrons_per_atom": 1.1, "centre_eV": -7.95, "lower_mark_eV": -14.6, "upper_mark_eV": -3.3}, "Ga 4p": {"electrons_per_atom": 1.7, "centre_eV": null, "lower_mark_eV": null, "upper_mark_eV": -1.9}, "Se 4p": {"electrons_per_atom": 4.6, "centre_eV": -4.12, "lower_mark_eV": -6.3, "upper_mark_eV": -1.4}}, "states_at_the_fermi_level_per_eV_per_atom": 0.11, "mean_states_per_eV_per_atom_in_ranges_from_the_fermi_level": {"−1.5 to 0 eV": 0.73, "−0.3 to 0 eV": 0.33, "0 to 0.3 eV": 0.44, "0 to 1.5 eV": 0.33}, "shares_at_the_fermi_level_percent": {"Ni 3d": 72, "Se 4p": 19, "Ga 4p": 2, "Ga 4s": 1, "the rest": 6}, "states_at_the_fermi_level_per_eV_per_atom_of_its_element": {"Ni 3d": 0.24, "Ga 4s": 0.004, "Ga 4p": 0.012, "Se 4p": 0.043}}, "ground_state": {"method": "r²SCAN", "program": "our DFT code", "energy_above_hull_meV_per_atom": 86, "magnetic_order": "antiferromagnetic"}, "notes_on_the_results": {"notes": ["Part of Ga 4p lies far down, among the s bands, which pull its lower mark down to −14.2 eV, and can pull its centre too, which comes out at −6.69 eV, so neither is given as a value.", "Within 1.5 eV of the Fermi level the density of states, per eV and atom and averaged over about 0.1 eV, is highest (1.20) at −1.35 eV. It stays above half of that from −2.78 to −1.12 eV, which reaches beyond those 1.5 eV. Unaveraged, it is under 0.002, as in a gap or a very light band, from about +1.02 to +1.38 eV.", "The remaining notes are on the crystal's structure and ground state.", "The ground state's bands, in r²SCAN, touch or overlap only slightly, and that functional can close a real gap."]}, "run_times": {"this_property": ["Our DFT code, r²SCAN single point with density of states (12 atoms, 294 k-points, 1,584-point k-mesh for the density of states, spin-polarised): 10 min on 16 vCPUs (AMD EPYC)."]}}